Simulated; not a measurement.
{"formula": "Bi5Ga3Cl12", "space_group": "R-3c", "property": "relaxed structure and formation energy", "method": {"name": "r²SCAN+rVV10", "program": "dft"}, "notes": ["A learned potential took the relaxation's first steps, and DFT finished it. No distortion of lower symmetry was looked for, except any that an order of spins or orbitals brings, so the crystal may be unstable against one.", "The values with spin–orbit coupling rest on a further run, with no atom moved. All the others leave it out.", "The hull is built from a list of measured and predicted phases of these elements, in the same method. Most of those were relaxed by a learned potential and then loosely by DFT, which in a few left the potential's cell as it was.", "Without spin–orbit coupling, which lowers free atoms of Tl, Pb, Bi and Po, the cohesive energy is too high.", "A label such as Bi1 counts that element's sites, in the structure's order.", "The formation energy is relative to rhombohedral Bi, α-Ga and Cl₂ molecules.", "Without spin–orbit coupling, the gap in r²SCAN+rVV10 of a compound of Pb, Bi or Po can be far wider than the real one, as it is in PbTe and Bi₂Te₃.", "With spin–orbit coupling a gap in r²SCAN+rVV10 is usually too narrow, so it needn't be nearer the real one than the gap without."], "caution": "Some of these results are doubtful; see the notes after them.", "structure": {"cell": {"a": 11.753, "c": 29.937}, "sites": [["Bi", "12c", 0, 0, 0.1714], ["Bi", "18e", 0.1606, 0, 0.25], ["Ga", "18e", 0.5256, 0, 0.25], ["Cl", "36f", 0.0046, 0.4226, 0.1902], ["Cl", "36f", 0.0559, 0.2169, 0.4095]], "relaxed_in": "r²SCAN+rVV10", "before_relaxation": {"source": "a measured one from the Crystallography Open Database", "space_group": "R3c", "cell": {"a": 11.814, "c": 29.974}, "sites": [["Bi", "6a", 0, 0, 0], ["Bi", "6a", 0, 0, 0.1539], ["Bi", "18b", 0.0038, 0.1635, 0.0781], ["Ga", "18b", 0.0013, 0.4795, 0.5788], ["Cl", "18b", 0.0041, 0.4191, 0.019], ["Cl", "18b", 0.0501, 0.2116, 0.2379], ["Cl", "18b", 0.0855, 0.3443, 0.4693], ["Cl", "18b", 0.1645, 0.4508, 0.5885]]}}, "values": {"formation_energy_eV_per_atom": -1.08, "energy_above_hull_meV_per_atom": 0, "cohesive_energy_eV_per_atom": 2.96, "band_gap_eV": 2.02, "gap_is_direct": false, "least_direct_gap_eV": 2.07, "density_g_per_cm3": 4.67, "volume_Å3_per_atom": 29.84, "magnetic_order": "none", "formation_energy_with_spin_orbit_eV_per_atom": -1.09, "band_gap_with_spin_orbit_eV": 1.65, "least_direct_gap_with_spin_orbit_eV": 1.65, "dimensions_of_bonding": 3, "is_polar": false, "nearest_neighbours_Å": {"Ga–Cl": 2.18, "Bi–Bi": 3.02}, "neighbours": {"Bi1": "3 Bi at 3.02 Å and 3 Cl at 3.34 Å [3 more Cl at 3.66 Å]", "Bi2": "4 Bi (2 at 3.02 and 2 at 3.27 Å) and 2 Cl at 3.34 Å [2 more Cl at 3.54 Å]", "Ga": "4 Cl (2 at 2.18 and 2 at 2.19 Å) [GaCl₄ tetrahedron, angles 106 to 114°]", "Cl1": "1 Ga at 2.18 Å", "Cl2": "1 Ga at 2.19 Å and 2 Bi at 3.34 Å"}, "lowest_mixture_of_other_formulas": [{"formula": "Bi4GaCl4", "space_group": "P6_3", "share_of_atoms": 0.491, "formation_energy_eV_per_atom": -0.809, "structure_is_from": "the Materials Project"}, {"formula": "BiGaCl6", "space_group": "P2_1/c", "share_of_atoms": 0.255, "formation_energy_eV_per_atom": -1.312, "structure_is_by_analogy": true}, {"formula": "GaCl3", "space_group": "P2_1/c", "share_of_atoms": 0.255, "formation_energy_eV_per_atom": -1.366, "structure_is_by_analogy": true}], "energy_above_that_mixture_meV_per_atom": -2}, "measured": ["Measured at an unlisted temperature, in space group R3c: a = 11.814 Å and c = 29.974 Å (European Journal of Inorganic Chemistry, page 670, 2005; COD 4031571). The relaxed volume is 1.1% smaller. The relaxed crystal is more symmetric than the measured one: its cell's shape differs by strains of up to 0.3%, and its atoms are displaced by up to 0.13 Å.", "Measured on Ga3Bi5Cl12 (R3c): volume 30.19 Å³/atom (diffraction)."], "notes_on_the_results": {"notes": ["The crystal's relaxation began in space group R3c with 40 atoms in the primitive cell, and ended within 0.03 Å of the higher symmetry of space group R-3c.", "Through its 3 Cl, Bi1 shares corners with 3 Bi (Bi–Cl–Bi 123°) and 3 Ga. Through its 2 Cl, Bi2 shares corners with 2 Bi (Bi–Cl–Bi 123°) and 2 Ga. Through its 4 Cl, Ga shares corners with 4 Bi.", "The GaCl₃ in the mixture lies 5 meV per atom below a measured form, which is in space group C2/m (COD 8103997).", "No other structure of this formula was found to lie lower.", "The relaxed crystal is itself among the listed phases, one from the Materials Project, and the Materials Project or the COD lists a sample in its space group.", "No moments survive from a start with parallel spins.", "The band gap is indirect, from Γ to the zone-boundary point k = (0, 0.5, 1). The least direct gap lies at the zone-boundary point k = (0, 0.5, 1). Here k is in the reciprocal axes of the conventional cell.", "Its band edges weren't searched for again with spin–orbit coupling, so its gap with that may be too wide."], "on_the_method": {"known_error": "On compounds with a large volume per atom in our tests, it missed measured formation enthalpies by 0.06 eV per atom and volumes by 1.7% on average. Its competing phases and elements may have used any of our builds. Put on one zero, their energies agreed within 0.13 meV per atom in nine of ten, but about one magnetic run in fifty ended in another state."}}, "run_times": {"relaxation_and_ground_state": ["The learned potential PET-MAD, first guess at the structure, which DFT may not use (40 atoms): 15 s on 4 vCPUs (AMD EPYC).", "r²SCAN+rVV10 single point (40 atoms, 2×2×2 k-mesh, spin-polarised): 20 s on 16 vCPUs (AMD EPYC).", "r²SCAN+rVV10 single point (40 atoms, 9 k-points): 29 s on 4 vCPUs (AMD EPYC).", "r²SCAN+rVV10 relaxation, 2 runs (40 atoms): 34 s (2×2×2 k-mesh, 8 steps) and 39 s (50 k-points, 2 steps) on 16 vCPUs (AMD EPYC).", "r²SCAN+rVV10 single point with band energies, 2 runs (40 atoms, 2×2×2 k-mesh): 23 s (bands at 14 k-points) and 24 s (bands at 16 k-points) on 16 vCPUs (AMD EPYC).", "r²SCAN+rVV10+SOC single point with band energies (40 atoms, 9 k-points, bands at 9 k-points): 88 s on 16 vCPUs (AMD EPYC).", "Together these used 64 vCPU-minutes."]}}